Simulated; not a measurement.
{"formula": "Na3CuAs3", "space_group": "C2/m", "property": "plasma frequency and Fermi velocity", "method": {"name": "r²SCAN", "program": "The DFT code and BoltzTraP2 26.3.1", "known_error": "In our tests on 28 metals, its plasma frequencies missed the measured ones by 13% in the median and were mostly too high, most of all in the magnets Fe and FeSn, at 1.7 and 2.6 times the measured."}, "notes": ["BoltzTraP2 interpolated the bands from 216 irreducible k-points. The sums over the Fermi surface are at 300 K, without spin–orbit coupling. The plasma frequency is Drude's, unscreened. All electrons are taken to have one mean free path λ, which isn't calculated. Correlations that make electrons heavier are left out."], "structure": {"cell": {"a": 10.496, "b": 4.379, "c": 13.569, "beta": 111.62}, "sites": [["Na", "4i", 0.0227, 0, 0.3749], ["Na", "4i", 0.0991, 0, 0.918], ["Na", "4i", 0.251, 0, 0.2299], ["Cu", "4i", 0.2556, 0, 0.5951], ["As", "4i", 0.371, 0, 0.4617], ["As", "4i", 0.3907, 0, 0.9231], ["As", "4i", 0.4504, 0, 0.7648]], "relaxed_in": "r²SCAN", "starting_structure": "a calculated one from the Alexandria database"}, "values": {"plasma_frequency_eV": 2.61, "rms_fermi_velocity_1e5_m_per_s": 4.69, "resistivity_times_mean_free_path_1e-16_ohm_m2": 34.5, "lowest_plasma_frequency_eV": 1.89, "highest_plasma_frequency_eV": 3.39, "resistivity_times_mean_free_path_along_best_axis_1e-16_ohm_m2": 21.0, "resistivity_times_mean_free_path_along_worst_axis_1e-16_ohm_m2": 63.1}, "ground_state": {"method": "r²SCAN", "program": "dft", "energy_above_hull_meV_per_atom": 20, "magnetic_order": "none"}, "notes_on_the_results": {"notes": ["The plasma frequency is 3.39 eV along b, 2.33 at 8° from the normal to the bc plane and 1.89 at 8° from c, with a root mean square of 2.61. On their own k-mesh, these sums have 0.25 states per eV and atom at the Fermi level.", "The resistivity times λ is 21.0 × 10⁻¹⁶ Ω m² along b, 42.6 at 8° from the normal to the bc plane and 63.1 at 8° from c, with a harmonic mean of 34.5."]}, "run_times": {"this_property": ["r²SCAN single point with band energies, 3 runs (14 atoms, 144 k-points): from 16 s (bands at 82 k-points) to 43 s (bands at 320 k-points) on 16 vCPUs (Intel Xeon), summing to 78 s.", "BoltzTraP2, band interpolation and Boltzmann transport, 2 runs (14 atoms, 5 bands): 2 s (82 irreducible k-points) and 2 s (216 irreducible k-points) on 4 vCPUs (AMD EPYC).", "Together these used 21 vCPU-minutes."]}}